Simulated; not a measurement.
{"series": "Fluorite oxides with 2 Gd on cation sites and 1 anion vacancy, in a cell of 32 formula units, as a (111) film at 0% strain", "what_changes": "the host", "about": "These values are gathered from the members' own records, and the series may have further members that aren't given here. A pair of members is compared in the methods that have both. The methods disagree on it if two put it in opposite orders, each by more than any stated margin, and it's otherwise too close to tell if one is within that margin. Signs are counted likewise. A percentage is null where the mean size is within the margin. Agreement between methods doesn't show that they're right.", "quantities": [{"quantity": "the monoclinic (P2₁/c) phase's energy over that of the polar phase in the film's named orientation, in meV per formula unit", "methods_and_checks": ["DFT, from structures that the learned potential PET-MAD proposed. Each semilocal functional has its own relaxations, and any other method is a single point on those of r²SCAN+rVV10. A film is a bulk cell, strained from its own composition's stress-free polar phase. This phase takes its lowest orientation on that plane in r²SCAN+rVV10, while the polar one that it's set against isn't turned. The other methods mostly keep that orientation, which needn't be their lowest. The nearest checks against measurements follow, for r²SCAN+rVV10. The tetragonal phase's energy over the monoclinic's at 0 K, against the heats of that change in hot HfO2 and ZrO2: 28% too high on 2 values (mark 30%); the change is 98% off. This missed our marks. Whether the dopants with which one lab found a high remanent polarisation (Y, La, Sr, Ba, Nd, Sm and Er) favour polar over monoclinic HfO2, at 6.25%, more than those with a low one (Al, Ga, In, Mg, Co and Ni): 42 of 42 pairs go the right way. This met our marks. The order within either group wasn't tested. Which way HfO2's phases move with more Y, Sr, Ba, Mg or Ce, against experiment: 5 of 6 go the right way. This met our marks. The wrong one is Mg's."], "members": [{"member": "Hf0.5Zr0.5O2", "r²SCAN+rVV10": 79.2, "r²SCAN": 77.7, "PBEsol": 70.4, "LDA": 75.9, "HSE06": 88.1}, {"member": "HfO2", "note": "Its own record lists a doubt. The cell that is listed as the monoclinic phase is strongly distorted, and lies 36% of the way to the tetragonal phase.", "r²SCAN": 22.1, "PBEsol": 31.5, "LDA": 50.7, "HSE06": 7.5}, {"member": "ZrO2", "r²SCAN+rVV10": 70.3, "r²SCAN": 70.9, "PBEsol": 63.4, "LDA": 68.6, "HSE06": 76.4}]}, {"quantity": "the tetragonal (P4₂/nmc) phase's energy over that of the polar phase in the film's named orientation, in meV per formula unit", "methods_and_checks": ["DFT, from structures that the learned potential PET-MAD proposed. Each semilocal functional has its own relaxations, and any other method is a single point on those of r²SCAN+rVV10. A film is a bulk cell, strained from its own composition's stress-free polar phase. This phase takes its lowest orientation on that plane in r²SCAN+rVV10, while the polar one that it's set against isn't turned. The other methods mostly keep that orientation, which needn't be their lowest. The nearest checks against measurements follow, for r²SCAN+rVV10. The tetragonal phase's energy over the monoclinic's at 0 K, against the heats of that change in hot HfO2 and ZrO2: 28% too high on 2 values (mark 30%); the change is 98% off. This missed our marks. Whether the dopants with which one lab found a high remanent polarisation (Y, La, Sr, Ba, Nd, Sm and Er) favour polar over monoclinic HfO2, at 6.25%, more than those with a low one (Al, Ga, In, Mg, Co and Ni): 42 of 42 pairs go the right way. This met our marks. The order within either group wasn't tested. Which way HfO2's phases move with more Y, Sr, Ba, Mg or Ce, against experiment: 5 of 6 go the right way. This met our marks. The wrong one is Mg's."], "members": [{"member": "Hf0.5Zr0.5O2", "note": "Its own record lists a doubt. The cell that is listed as tetragonal is so only on average. It has distorted with the cell's own period, and only 46% of the Hf and Zr that could have eight bonds keep them. An undistorted tetragonal phase would lie higher.", "r²SCAN": 19.7, "PBEsol": 15.2, "LDA": 3.9, "HSE06": 17.7}, {"member": "HfO2", "note": "Its own record lists a doubt. The cell that is listed as tetragonal is so only on average. It has distorted with the cell's own period, and only 50% of the Hf and Zr that could have eight bonds keep them. An undistorted tetragonal phase would lie higher.", "r²SCAN+rVV10": 38.8, "r²SCAN": 38.4, "PBEsol": 34.3, "LDA": 27.2, "HSE06": 35.2}, {"member": "ZrO2", "r²SCAN+rVV10": -0.4, "r²SCAN": 6.0, "PBEsol": 0.1, "LDA": -18.7, "HSE06": 7.6}]}, {"quantity": "the best-oriented polar phase's energy over that of the polar phase in the film's named orientation, in meV per formula unit", "methods_and_checks": ["DFT, from structures that the learned potential PET-MAD proposed. Each semilocal functional has its own relaxations, and any other method is a single point on those of r²SCAN+rVV10. A film is a bulk cell, strained from its own composition's stress-free polar phase. This phase takes its lowest orientation on that plane in r²SCAN+rVV10, while the polar one that it's set against isn't turned. The other methods mostly keep that orientation, which needn't be their lowest. The nearest checks against measurements follow, for r²SCAN+rVV10. The tetragonal phase's energy over the monoclinic's at 0 K, against the heats of that change in hot HfO2 and ZrO2: 28% too high on 2 values (mark 30%); the change is 98% off. This missed our marks. Whether the dopants with which one lab found a high remanent polarisation (Y, La, Sr, Ba, Nd, Sm and Er) favour polar over monoclinic HfO2, at 6.25%, more than those with a low one (Al, Ga, In, Mg, Co and Ni): 42 of 42 pairs go the right way. This met our marks. The order within either group wasn't tested. Which way HfO2's phases move with more Y, Sr, Ba, Mg or Ce, against experiment: 5 of 6 go the right way. This met our marks. The wrong one is Mg's."], "members": [{"member": "Hf0.5Zr0.5O2", "r²SCAN+rVV10": 0.0, "r²SCAN": 0.0, "PBEsol": 0.0, "LDA": 0.0, "HSE06": 0.0}, {"member": "HfO2", "r²SCAN+rVV10": 0.0, "r²SCAN": 0.0, "PBEsol": 0.0, "LDA": 0.0, "HSE06": 0.0}, {"member": "ZrO2", "r²SCAN+rVV10": -0.3, "r²SCAN": -0.3, "PBEsol": -0.3, "LDA": -0.3, "HSE06": -0.3}], "agreement": {"margin": 2.0, "all methods": {"on_each_member's_sign": {"agree": 0, "disagree": 0, "too_close_to_tell": 3}, "on_each_pair's_order": {"agree": 0, "disagree": 0, "too_close_to_tell": 3}}, "r²SCAN against r²SCAN+rVV10": {"on_each_member's_sign": {"agree": 0, "disagree": 0, "too_close_to_tell": 3}, "on_each_pair's_order": {"agree": 0, "disagree": 0, "too_close_to_tell": 3}, "mean_difference": 0.0, "mean_absolute_difference_as_percent_of_the_mean_size": null, "mean_absolute_difference_in_changes_between_members_as_percent_of_their_mean_size": null}, "PBEsol against r²SCAN+rVV10": {"on_each_member's_sign": {"agree": 0, "disagree": 0, "too_close_to_tell": 3}, "on_each_pair's_order": {"agree": 0, "disagree": 0, "too_close_to_tell": 3}, "mean_difference": 0.0, "mean_absolute_difference_as_percent_of_the_mean_size": null, "mean_absolute_difference_in_changes_between_members_as_percent_of_their_mean_size": null}, "LDA against r²SCAN+rVV10": {"on_each_member's_sign": {"agree": 0, "disagree": 0, "too_close_to_tell": 3}, "on_each_pair's_order": {"agree": 0, "disagree": 0, "too_close_to_tell": 3}, "mean_difference": 0.0, "mean_absolute_difference_as_percent_of_the_mean_size": null, "mean_absolute_difference_in_changes_between_members_as_percent_of_their_mean_size": null}, "HSE06 against r²SCAN+rVV10": {"on_each_member's_sign": {"agree": 0, "disagree": 0, "too_close_to_tell": 3}, "on_each_pair's_order": {"agree": 0, "disagree": 0, "too_close_to_tell": 3}, "mean_difference": 0.0, "mean_absolute_difference_as_percent_of_the_mean_size": null, "mean_absolute_difference_in_changes_between_members_as_percent_of_their_mean_size": null}}}, {"quantity": "the polar phase's gap, in eV", "methods_and_checks": ["DFT, from structures that the learned potential PET-MAD proposed. Each semilocal functional has its own relaxations, and any other method is a single point on those of r²SCAN+rVV10. A film is a bulk cell, strained from its own composition's stress-free polar phase. The gap counts a defect's level. The nearest checks against measurements follow. The HSE06 gap, against a film of Hf0.5Zr0.5O2: 6% too high on 1 value (mark 10%). This met our marks."], "members": [{"member": "Hf0.5Zr0.5O2", "r²SCAN+rVV10": 3.77, "r²SCAN": 3.84, "PBEsol": 3.37, "LDA": 3.33, "HSE06": 4.87}, {"member": "HfO2", "r²SCAN+rVV10": 3.8, "r²SCAN": 3.88, "PBEsol": 3.4, "LDA": 3.36, "HSE06": 4.91}, {"member": "ZrO2", "r²SCAN+rVV10": 3.96, "r²SCAN": 3.99, "PBEsol": 3.5, "LDA": 3.53, "HSE06": 5.05}], "agreement": {"margin": 0.03, "all methods": {"on_each_member's_sign": {"agree": 3, "disagree": 0}, "on_each_pair's_order": {"agree": 2, "disagree": 0, "too_close_to_tell": 1}}, "r²SCAN against r²SCAN+rVV10": {"on_each_member's_sign": {"agree": 3, "disagree": 0}, "on_each_pair's_order": {"agree": 2, "disagree": 0, "too_close_to_tell": 1}, "mean_difference": 0.06, "mean_absolute_difference_as_percent_of_the_mean_size": 1.6, "mean_absolute_difference_in_changes_between_members_as_percent_of_their_mean_size": 26.3}, "PBEsol against r²SCAN+rVV10": {"on_each_member's_sign": {"agree": 3, "disagree": 0}, "on_each_pair's_order": {"agree": 2, "disagree": 0, "too_close_to_tell": 1}, "mean_difference": -0.42, "mean_absolute_difference_as_percent_of_the_mean_size": 10.9, "mean_absolute_difference_in_changes_between_members_as_percent_of_their_mean_size": 31.6}, "LDA against r²SCAN+rVV10": {"on_each_member's_sign": {"agree": 3, "disagree": 0}, "on_each_pair's_order": {"agree": 2, "disagree": 0, "too_close_to_tell": 1}, "mean_difference": -0.437, "mean_absolute_difference_as_percent_of_the_mean_size": 11.4, "mean_absolute_difference_in_changes_between_members_as_percent_of_their_mean_size": 5.3}, "HSE06 against r²SCAN+rVV10": {"on_each_member's_sign": {"agree": 3, "disagree": 0}, "on_each_pair's_order": {"agree": 2, "disagree": 0, "too_close_to_tell": 1}, "mean_difference": 1.1, "mean_absolute_difference_as_percent_of_the_mean_size": 28.6, "mean_absolute_difference_in_changes_between_members_as_percent_of_their_mean_size": 10.5}}}, {"quantity": "the barrier to uniform reversal by the tetragonal structure, in meV per formula unit", "methods_and_checks": ["DFT, from structures that the learned potential PET-MAD proposed. Each semilocal functional has its own relaxations, and any other method is a single point on those of r²SCAN+rVV10. A film is a bulk cell, strained from its own composition's stress-free polar phase. A barrier is its top over the starting state, so it leaves out the larger climb from any lower structure on the way. Barriers have no measured values. The nearest checks against measurements follow, for r²SCAN+rVV10. The steepest slope of a uniform reversal's energy against its polarisation, on the route where it's least, against the coercive fields along c of (111) HfO2 films with Ce, Y or Zr: 7.7 times as large on 5 values (mark 50%). This missed our marks. Films switch by nuclei and moving walls."], "members": [{"member": "Hf0.5Zr0.5O2", "r²SCAN+rVV10": 51.9, "r²SCAN": 51.6, "PBEsol": 48.5, "LDA": 44.7, "HSE06": 50.1}, {"member": "HfO2", "r²SCAN+rVV10": 59.3, "r²SCAN": 58.1, "PBEsol": 55.2, "LDA": 54.9, "HSE06": 53.6}, {"member": "ZrO2", "r²SCAN+rVV10": 28.5, "r²SCAN": 27.7, "PBEsol": 28.3, "LDA": 26.7, "HSE06": 27.6}], "agreement": {"margin": 2.0, "all methods": {"on_each_member's_sign": {"agree": 3, "disagree": 0}, "on_each_pair's_order": {"agree": 3, "disagree": 0}}, "r²SCAN against r²SCAN+rVV10": {"on_each_member's_sign": {"agree": 3, "disagree": 0}, "on_each_pair's_order": {"agree": 3, "disagree": 0}, "mean_difference": -0.767, "mean_absolute_difference_as_percent_of_the_mean_size": 1.6, "mean_absolute_difference_in_changes_between_members_as_percent_of_their_mean_size": 2.9}, "PBEsol against r²SCAN+rVV10": {"on_each_member's_sign": {"agree": 3, "disagree": 0}, "on_each_pair's_order": {"agree": 3, "disagree": 0}, "mean_difference": -2.57, "mean_absolute_difference_as_percent_of_the_mean_size": 5.5, "mean_absolute_difference_in_changes_between_members_as_percent_of_their_mean_size": 12.7}, "LDA against r²SCAN+rVV10": {"on_each_member's_sign": {"agree": 3, "disagree": 0}, "on_each_pair's_order": {"agree": 3, "disagree": 0}, "mean_difference": -4.47, "mean_absolute_difference_as_percent_of_the_mean_size": 9.6, "mean_absolute_difference_in_changes_between_members_as_percent_of_their_mean_size": 17.5}, "HSE06 against r²SCAN+rVV10": {"on_each_member's_sign": {"agree": 3, "disagree": 0}, "on_each_pair's_order": {"agree": 3, "disagree": 0}, "mean_difference": -2.8, "mean_absolute_difference_as_percent_of_the_mean_size": 6.0, "mean_absolute_difference_in_changes_between_members_as_percent_of_their_mean_size": 15.6}}}, {"quantity": "the barrier to uniform reversal across the cation planes, in meV per formula unit", "methods_and_checks": ["DFT, from structures that the learned potential PET-MAD proposed. Each semilocal functional has its own relaxations, and any other method is a single point on those of r²SCAN+rVV10. A film is a bulk cell, strained from its own composition's stress-free polar phase. A barrier is its top over the starting state, so it leaves out the larger climb from any lower structure on the way. Barriers have no measured values. The nearest checks against measurements follow, for r²SCAN+rVV10. The steepest slope of a uniform reversal's energy against its polarisation, on the route where it's least, against the coercive fields along c of (111) HfO2 films with Ce, Y or Zr: 7.7 times as large on 5 values (mark 50%). This missed our marks. Films switch by nuclei and moving walls."], "members": [{"member": "Hf0.5Zr0.5O2", "r²SCAN+rVV10": 144.0, "r²SCAN": 154.6, "PBEsol": 145.6, "LDA": 144.9, "HSE06": 171.2}, {"member": "HfO2", "r²SCAN+rVV10": 160.5, "r²SCAN": 171.5, "PBEsol": 160.6, "LDA": 159.4, "HSE06": 185.8}, {"member": "ZrO2", "r²SCAN+rVV10": 147.1, "r²SCAN": 158.3, "PBEsol": 149.7, "LDA": 149.6, "HSE06": 179.0}], "agreement": {"margin": 2.0, "all methods": {"on_each_member's_sign": {"agree": 3, "disagree": 0}, "on_each_pair's_order": {"agree": 3, "disagree": 0}}, "r²SCAN against r²SCAN+rVV10": {"on_each_member's_sign": {"agree": 3, "disagree": 0}, "on_each_pair's_order": {"agree": 3, "disagree": 0}, "mean_difference": 10.9, "mean_absolute_difference_as_percent_of_the_mean_size": 7.3, "mean_absolute_difference_in_changes_between_members_as_percent_of_their_mean_size": 3.6}, "PBEsol against r²SCAN+rVV10": {"on_each_member's_sign": {"agree": 3, "disagree": 0}, "on_each_pair's_order": {"agree": 3, "disagree": 0}, "mean_difference": 1.43, "mean_absolute_difference_as_percent_of_the_mean_size": 1.0, "mean_absolute_difference_in_changes_between_members_as_percent_of_their_mean_size": 15.2}, "LDA against r²SCAN+rVV10": {"on_each_member's_sign": {"agree": 3, "disagree": 0}, "on_each_pair's_order": {"agree": 3, "disagree": 0}, "mean_difference": 0.767, "mean_absolute_difference_as_percent_of_the_mean_size": 1.0, "mean_absolute_difference_in_changes_between_members_as_percent_of_their_mean_size": 21.8}, "HSE06 against r²SCAN+rVV10": {"on_each_member's_sign": {"agree": 3, "disagree": 0}, "on_each_pair's_order": {"agree": 3, "disagree": 0}, "mean_difference": 28.1, "mean_absolute_difference_as_percent_of_the_mean_size": 18.7, "mean_absolute_difference_in_changes_between_members_as_percent_of_their_mean_size": 40.0}}}, {"quantity": "the barrier on the lowest free path found, in meV per formula unit", "methods_and_checks": ["DFT, from structures that the learned potential PET-MAD proposed. Each semilocal functional has its own relaxations, and any other method is a single point on those of r²SCAN+rVV10. A film is a bulk cell, strained from its own composition's stress-free polar phase. A barrier is its top over the starting state, so it leaves out the larger climb from any lower structure on the way. On a free path the rows of atoms needn't reverse in step, so its barrier depends on the cell's size. The main method is r²SCAN+rVV10. The other methods have only the saddle that is highest in the main one. Barriers have no measured values. The nearest checks against measurements follow, for r²SCAN+rVV10. The steepest slope of a uniform reversal's energy against its polarisation, on the route where it's least, against the coercive fields along c of (111) HfO2 films with Ce, Y or Zr: 7.7 times as large on 5 values (mark 50%). This missed our marks. Films switch by nuclei and moving walls."], "members": [{"member": "Hf0.5Zr0.5O2", "r²SCAN+rVV10": 40.5, "r²SCAN": 39.9, "PBEsol": 37.7, "LDA": 34.4, "HSE06": 38.1}, {"member": "HfO2", "r²SCAN+rVV10": 48.3, "r²SCAN": 47.0, "PBEsol": 44.4, "LDA": 42.8, "HSE06": 44.3}, {"member": "ZrO2", "r²SCAN+rVV10": 16.4, "r²SCAN": 16.4, "PBEsol": 16.8, "LDA": 14.4, "HSE06": 15.5}], "agreement": {"margin": 2.0, "all methods": {"on_each_member's_sign": {"agree": 3, "disagree": 0}, "on_each_pair's_order": {"agree": 3, "disagree": 0}}, "r²SCAN against r²SCAN+rVV10": {"on_each_member's_sign": {"agree": 3, "disagree": 0}, "on_each_pair's_order": {"agree": 3, "disagree": 0}, "mean_difference": -0.633, "mean_absolute_difference_as_percent_of_the_mean_size": 1.8, "mean_absolute_difference_in_changes_between_members_as_percent_of_their_mean_size": 4.1}, "PBEsol against r²SCAN+rVV10": {"on_each_member's_sign": {"agree": 3, "disagree": 0}, "on_each_pair's_order": {"agree": 3, "disagree": 0}, "mean_difference": -2.1, "mean_absolute_difference_as_percent_of_the_mean_size": 6.7, "mean_absolute_difference_in_changes_between_members_as_percent_of_their_mean_size": 13.5}, "LDA against r²SCAN+rVV10": {"on_each_member's_sign": {"agree": 3, "disagree": 0}, "on_each_pair's_order": {"agree": 3, "disagree": 0}, "mean_difference": -4.53, "mean_absolute_difference_as_percent_of_the_mean_size": 12.9, "mean_absolute_difference_in_changes_between_members_as_percent_of_their_mean_size": 12.9}, "HSE06 against r²SCAN+rVV10": {"on_each_member's_sign": {"agree": 3, "disagree": 0}, "on_each_pair's_order": {"agree": 3, "disagree": 0}, "mean_difference": -2.43, "mean_absolute_difference_as_percent_of_the_mean_size": 6.9, "mean_absolute_difference_in_changes_between_members_as_percent_of_their_mean_size": 9.7}}}, {"quantity": "the polarisation that reverses by the tetragonal structure, in μC/cm²", "methods_and_checks": ["DFT, from structures that the learned potential PET-MAD proposed. Each semilocal functional has its own relaxations, and any other method is a single point on those of r²SCAN+rVV10. A film is a bulk cell, strained from its own composition's stress-free polar phase. The nearest checks against measurements follow, for r²SCAN+rVV10. The polarisation by the tetragonal route, against spontaneous ones inferred from Y-doped HfO2 films: 12% off on 3 values (mark 20%). This met our marks. That polarisation, against √3 times the remanent one of (111) HfO2 films with Ce, Y or Zr: 2.1 times as large on 5 values (mark 20%); the changes are 46% off; 2 of 2 go the right way. This missed our marks. A remanent value counts only the part of a film that is polar and switches."], "members": [{"member": "Hf0.5Zr0.5O2", "r²SCAN+rVV10": 48.8, "r²SCAN": 47.0, "PBEsol": 49.3, "LDA": 51.1}, {"member": "HfO2", "r²SCAN+rVV10": 49.1, "r²SCAN": 47.3, "PBEsol": 49.4, "LDA": 51.6}, {"member": "ZrO2", "r²SCAN+rVV10": 47.6, "r²SCAN": 46.1, "PBEsol": 48.6, "LDA": 49.5}], "agreement": {"margin": 0.3, "all methods": {"on_each_member's_sign": {"agree": 3, "disagree": 0}, "on_each_pair's_order": {"agree": 2, "disagree": 0, "too_close_to_tell": 1}}, "r²SCAN against r²SCAN+rVV10": {"on_each_member's_sign": {"agree": 3, "disagree": 0}, "on_each_pair's_order": {"agree": 2, "disagree": 0, "too_close_to_tell": 1}, "mean_difference": -1.7, "mean_absolute_difference_as_percent_of_the_mean_size": 3.5, "mean_absolute_difference_in_changes_between_members_as_percent_of_their_mean_size": 20.0}, "PBEsol against r²SCAN+rVV10": {"on_each_member's_sign": {"agree": 3, "disagree": 0}, "on_each_pair's_order": {"agree": 2, "disagree": 0, "too_close_to_tell": 1}, "mean_difference": 0.6, "mean_absolute_difference_as_percent_of_the_mean_size": 1.2, "mean_absolute_difference_in_changes_between_members_as_percent_of_their_mean_size": 46.7}, "LDA against r²SCAN+rVV10": {"on_each_member's_sign": {"agree": 3, "disagree": 0}, "on_each_pair's_order": {"agree": 2, "disagree": 0, "too_close_to_tell": 1}, "mean_difference": 2.23, "mean_absolute_difference_as_percent_of_the_mean_size": 4.6, "mean_absolute_difference_in_changes_between_members_as_percent_of_their_mean_size": 40.0}}}, {"quantity": "the polarisation that reverses across the cation planes, in μC/cm²", "methods_and_checks": ["DFT, from structures that the learned potential PET-MAD proposed. Each semilocal functional has its own relaxations, and any other method is a single point on those of r²SCAN+rVV10. A film is a bulk cell, strained from its own composition's stress-free polar phase. The nearest checks against measurements follow, for r²SCAN+rVV10. The polarisation by the tetragonal route, against spontaneous ones inferred from Y-doped HfO2 films: 12% off on 3 values (mark 20%). This met our marks. That polarisation, against √3 times the remanent one of (111) HfO2 films with Ce, Y or Zr: 2.1 times as large on 5 values (mark 20%); the changes are 46% off; 2 of 2 go the right way. This missed our marks. A remanent value counts only the part of a film that is polar and switches."], "members": [{"member": "Hf0.5Zr0.5O2", "r²SCAN+rVV10": 66.0, "r²SCAN": 67.4, "PBEsol": 66.2, "LDA": 66.1}, {"member": "HfO2", "r²SCAN+rVV10": 66.9, "r²SCAN": 68.2, "PBEsol": 66.9, "LDA": 66.8}, {"member": "ZrO2", "r²SCAN+rVV10": 67.5, "r²SCAN": 68.5, "PBEsol": 67.2, "LDA": 68.2}], "agreement": {"margin": 0.3, "all methods": {"on_each_member's_sign": {"agree": 3, "disagree": 0}, "on_each_pair's_order": {"agree": 2, "disagree": 0, "too_close_to_tell": 1}}, "r²SCAN against r²SCAN+rVV10": {"on_each_member's_sign": {"agree": 3, "disagree": 0}, "on_each_pair's_order": {"agree": 2, "disagree": 0, "too_close_to_tell": 1}, "mean_difference": 1.23, "mean_absolute_difference_as_percent_of_the_mean_size": 1.8, "mean_absolute_difference_in_changes_between_members_as_percent_of_their_mean_size": 26.7}, "PBEsol against r²SCAN+rVV10": {"on_each_member's_sign": {"agree": 3, "disagree": 0}, "on_each_pair's_order": {"agree": 2, "disagree": 0, "too_close_to_tell": 1}, "mean_difference": -0.0333, "mean_absolute_difference_as_percent_of_the_mean_size": 0.2, "mean_absolute_difference_in_changes_between_members_as_percent_of_their_mean_size": 33.3}, "LDA against r²SCAN+rVV10": {"on_each_member's_sign": {"agree": 3, "disagree": 0}, "on_each_pair's_order": {"agree": 3, "disagree": 0}, "mean_difference": 0.233, "mean_absolute_difference_as_percent_of_the_mean_size": 0.4, "mean_absolute_difference_in_changes_between_members_as_percent_of_their_mean_size": 53.3}}}]}